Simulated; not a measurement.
{"formula": "Y2CoGa", "space_group": "Amm2", "property": "magnetic moments under pressure", "method": {"name": "r²SCAN, from cells of slightly less and more volume with the shape and atoms relaxed, at 0 K", "program": "dft", "known_error": "In our tests of r²SCAN on three strongly magnetic metals, the net moment's fall with pressure was within 12% of the measured one in two of them, but three times too small in YFe₂, and in 29 crystals whose d ln m/d ln V was 1 or more, another meta-GGA found no magnetic order in half, and typically differed by a factor of two in the rest."}, "notes": ["The remaining notes are on the crystal's structure and ground state.", "r²SCAN puts the magnetic metals Cr, Fe and Co too low in energy beside many of their compounds, so one that has been made can seem unstable, most of all where that element is among its competing phases.", "r²SCAN can give a metal moments that are too large, or that the real one lacks, and can choose the wrong order."], "caution": "The crystal's structure or ground state is in some doubt; see the notes after the results.", "structure": {"cell": {"a": 4.307, "b": 3.792, "c": 10.916}, "sites": [["Y", "2a", 0, 0, 0], ["Y", "2b", 0.5, 0, 0.2859], ["Co", "2a", 0, 0, 0.7054], ["Ga", "2b", 0.5, 0, 0.5762]], "relaxed_in": "r²SCAN", "starting_structure": "a calculated one from the Open Quantum Materials Database"}, "values": {"log_moment_slope_with_log_volume": 1.23, "hydrostatic_bulk_modulus_GPa": 62.5}, "ground_state": {"method": "r²SCAN", "program": "dft", "energy_above_hull_meV_per_atom": 106, "magnetic_order": "ferromagnetic", "kind_of_order_is_decided_in_this_method": false}, "notes_on_the_results": {"notes": ["With 2% less and more volume (steps of 0.02 in ln V), and the shape and atoms relaxed, in the same magnetic order, the pressure changes by +1.30 and −1.20 GPa, which is a bulk modulus of 62.5 GPa. Each 1% of volume changes a by 0.24%, b by 0.36% and c by 0.40%.", "The integral of the spin density's size, which is 0.65 μB per atom, changes by −2.71% when squeezed and by +2.20% when stretched, so d ln m/d ln V is 1.23. The net moment changes by −0.039 and +0.047 μB per formula unit.", "The remaining notes are on the crystal's structure and ground state.", "The magnetic order is undecided, since the lowest states are too close to rank with confidence."]}, "run_times": {"this_property": ["r²SCAN relaxation in a fixed cell, 6 runs (4 atoms, 2,340 k-points, spin-polarised): from 49 s (1 step) to 1.7 min (3 steps) on 16 vCPUs (Intel Xeon), summing to 7.2 min."]}}